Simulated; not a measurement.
{"formula": "BaMn2F6", "space_group": "P-31m", "property": "magnetic ordering temperature, exchange couplings and magnons", "method": {"name": "r²SCAN+U (U = 1.7 eV on Mn) fit to collinear orders' energies, with a classical Monte Carlo", "program": "The DFT code and UppASD 6.0.2", "known_error": "On oxides and fluorides with a U it was mostly too low, and came within a quarter of the measured ordering temperature for 7 of 9 in our first test but only 1 of 11 in a second, where it gave 0.1 to 2 times the measured one, and it was far too high for a ferromagnetic iodide."}, "notes": ["These values belong to the calculated collinear order, which may well not be the real one, and another order would have others.", "The couplings are from the energies of collinear orders, with the relaxed crystal held. 12 runs were made, in cells of up to 18 atoms. The k-meshes have 32 to 64 points.", "The Curie–Weiss temperature is much rougher than an ordering temperature, and can have the wrong sign where couplings compete.", "A coupling's neighbours are the number of such pairs that an atom of its first site has, on average.", "With the same couplings, quantum spins S would have mean-field and Curie–Weiss temperatures (S + 1)/S times as large as these classical ones.", "With a U the couplings and magnons may still be too strong. Classical spins order too low, which can hide that in the temperature.", "The remaining notes are on the crystal's structure and ground state.", "In our tests on five chlorides and bromides, the gap in r²SCAN with a U was up to 1.5 eV too narrow. We have tested no fluoride, whose gap may be several eV too narrow.", "r²SCAN+U can choose the wrong magnetic order, or give one to a crystal that really has none."], "caution": "Some of these results are doubtful; see the notes after them.", "structure": {"cell": {"a": 5.602, "c": 5.535}, "sites": [["Ba", "1a", 0, 0, 0], ["Mn", "2d", "1/3", "2/3", 0.5], ["F", "6k", 0.3701, 0, 0.2901]], "relaxed_in": "r²SCAN+U (U = 1.7 eV on Mn)", "starting_structure": "a calculated one from the Alexandria database"}, "values": {"curie_temperature_K": 7.8, "mean_field_temperature_K": 21, "curie_weiss_temperature_K": 21, "model_keeps_the_order": true, "magnon_bandwidth_meV": 4.2, "mean_spins_with_what_they_induce_μB": {"Mn": 5.0}, "chief_couplings": [{"pair": "Mn–Mn", "distance_Å": 3.23, "neighbours": 3, "J_meV": 1.74}, {"pair": "Mn–Mn", "distance_Å": 5.6, "neighbours": 6, "J_meV": 0.02}]}, "ground_state": {"method": "r²SCAN+U", "program": "dft", "energy_above_hull_meV_per_atom": 26, "magnetic_order": "ferromagnetic", "kind_of_order_is_decided_in_this_method": false}, "notes_on_the_results": {"notes": ["They are fitted to E = −Σ J e·e over pairs of unit vectors, so a positive J favours parallel spins. There are 5 couplings, out to 6.5 Å, which take in those of longer bonds. Of the couplings, 3 are too small to tell from none, and taken as none. The fit misses the energies by 0.02 meV per spin, where those energies span 5.2 meV per spin.", "All of one atom's couplings add up to: Mn +5.35 meV.", "In the model this order is stable against every small turn, so no spiral, canting or other order lies lower.", "In one direction its order has next to no stiffness, since its layers or chains are hardly coupled or since couplings cancel, and a lone layer or chain of such spins never quite orders. So the Monte Carlo's figure is only an estimate: the temperature at which the order spreads across the finite sample that was simulated, or across one of its layers. Whether and where the real crystal orders would depend on its anisotropy and on quantum fluctuations, which are left out.", "The magnons are from linear spin-wave theory without anisotropy, and some spins twist almost freely, at least in one direction, so no stiffness is given for the long waves.", "The remaining notes are on the crystal's structure and ground state.", "The magnetic order is undecided, since the lowest states are too close to rank with confidence.", "The gap depends on the order: in r²SCAN+U and on the same k-points, another state, with opposed spins and no net moment, has a gap that is 0.25 eV wider."]}, "run_times": {"this_property": ["r²SCAN+U single point, 12 runs (spin-polarised): from 9 s (9 atoms, 4×4×4 k-mesh) to 32 s (18 atoms, 36 k-points) on 4 vCPUs (AMD EPYC), summing to 3.1 min.", "UppASD, classical Heisenberg Monte Carlo temperature scan with the model's ground state and spin waves (2 spins and 9 couplings per cell, supercells of some thousands of spins): 47 s on 16 vCPUs (AMD EPYC).", "Together these used 25 vCPU-minutes."]}}